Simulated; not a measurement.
{"film": "amorphous In–Ga–Zn oxide (In:Ga:Zn = 1:2:1)", "defect": "one F in place of an O", "series": "F atoms in place of O in amorphous In–Ga–Zn oxide (In:Ga:Zn = 1:2:1), from site to site", "method": "Plane-wave PAW DFT in our DFT code, at the one k-point (¼, ¼, ¼) and at the film's own fixed lattice. r²SCAN found the structures, with the middle of a smooth cutoff at 330 eV in the searches and then at 540 eV. HSE06, DD-PBE0 and HISS are single points at those structures, at 510 eV. DD-PBE0 has 1/ε∞ = 0.287 of exact exchange, by the film's calculated ε∞, and HISS is a double range-separated hybrid. An even number of electrons was relaxed without spin, and then tested for a lower magnetic state in r²SCAN, but not in the hybrids. \"HSE06, relaxed\" is no single point, but has each structure converged again in HSE06. At each charge DFT relaxed starting structures about the site. Where a first round of those gave a form of the wanted sort, with an even number of electrons, a learned potential proposed more. The lowest form of that sort was taken, which needn't be the lowest in the cell. Where hops were searched, it then settled, step by step, into any lower minimum that it reaches with its charge kept, either over less than 0.2 eV or, if that minimum is no hop away, by a way no higher than its lowest hop. The film wasn't annealed about it. At +1 it's the ion F⁻ at the chosen O's site, or within 2.5 Å of it. At −1, r²SCAN searched for a form that traps two further electrons on metals, of which one lies within 4.2 Å of that site or of the ion. Where there is none, or the level (+1/−1) lies over the conduction edge, it's a shallow donor as far as this search shows, and any such trap is at most metastable. Its starts had the ion at or beside its site, so that form and level are for an ion that has had no time to diffuse away. Parting into a neutral vacancy and a distant ion is often lower, and is estimated apart, where both were calculated. That adds the vacancy's formation energy to that of the added ion that is its cell's lowest in r²SCAN, with no interaction or barrier. Charge 0 wasn't searched, since all three traps of one electron that we tested gave it to the band in a larger cell. A formation energy has the Fermi level at the same method's conduction edge, counts F from ½F₂ and O from ½O₂ at rest, and has Kumagai and Oba's correction for a charge's images. A level (q/q′) is the Fermi level at which those charges' lowest forms tie. Unless they say otherwise, levels are counted from the same method's conduction edge in the perfect cell, with its atoms at rest, so a positive one is in the band. The valence edge is that cell's highest filled level, and a level under it means that the holes would rather be in the band. Two charges' forms may lie at different places, and what is calculated from both then includes the energy of that move. The edges are from a 2×2×2 mesh through Γ. Electrons that spread over more than a quarter of the atoms are the band's, and give no value. Atoms' charges and spins, lengths and harmonic wavenumbers are r²SCAN's, the last with all but the defect's own atoms held. A free energy adds the ideal gases, those atoms' modes and an O₂'s spin states, less the chosen O's three modes for each O of the film that those atoms include or replace, and no other change in the film's vibrations or edges. To see whether the glass itself had relaxed, each of r²SCAN's forms was undone and relaxed, which can miss a gain. A form one hop away wasn't, and may include one. It's the end of a hop that was recorded, and others may end lower. In, Ga and Zn count as bonded to O, F or N within 2.65, 2.35 and 2.5 Å, and to Cl within 0.35 more. Two anions are bonded within 2.1 Å, or 2.3 with Cl. A metal's count of O leaves out an added O₂. Its bond to O is broken or made if it passes that length by 0.15 Å on both sides. Coordinates are in Å from the middle of the defect's anions, or from the O that has most of a lone hole, as are a form's distances to the chosen site and to other forms. The film's change leaves out any atom that is added or taken out, with its bonds.", "film's_making": "The film is modelled by 8 cubic, periodic and stoichiometric cells of 171 atoms, with no surface and no hydrogen of their own. A learned potential cooled each from a melt, at 10 K/ps from 1,900 to 700 K, at no pressure. r²SCAN relaxed the cells to zero pressure, though a cube keeps a shear stress of about 1 GPa, and aged them: it put a vacancy (neutral, and +2) or a proton at each O, or a hydride beside each metal atom, relaxed, undid that and relaxed again, and kept any form that was over 0.04 eV lower with no O–O or metal–metal bond. A wider search can still find lower ones. A sputtered or ALD film isn't made so, and its structure may differ.", "known_errors": "At 30 sites of ten such defects in three compositions, r²SCAN's search was repeated with up to twice the starts and other random shakes. Of their 55 forms, 51 kept their energy within 0.05 eV. The other four differed by 0.3 to 0.5 eV (20 to 35% of r²SCAN's mean gap), two each way, so a search can miss a lower form. The two that fell were among the five traps beside F or Cl, so the level (+1/−1) may well be too high, there by 0.15 eV. In cells four times as large, relaxed again in r²SCAN at the lower cutoff and with no new search, 55 formation energies moved by 0.13 eV, and 39 levels by 0.12 (root mean squares; both about 9% of that gap). Those of charged added O, of two holes and of two trapped electrons moved by up to 0.5. At the same structures, 16 r²SCAN levels differed in VASP by 0.04 eV, and 47 formation energies by 0.08 (root mean squares; 3 and 6% of that gap). From each method's conduction edge, 27 two-electron levels of added O, and of N, F or Cl in an O's place, lay on average 0.60 eV higher in r²SCAN than in the RPA with G₀W₀'s edge, and 0.42 higher in HSE06 (20 and 14% of G₀W₀'s gap). DD-PBE0's and HISS's differed from the RPA's by 2 and 4% of it (root mean squares).", "lab_check": "No energy or level of this defect in an amorphous film was compared with a measurement, so those and their trends with composition are unchecked. In crystals, the enthalpies of making ZnF₂ and GaF₃ from their metals' oxides and F₂, with O₂ given off, were compared with measured ones, at 298 K and with r²SCAN's harmonic modes. HSE06's were 2.5% off (0.05 eV for each F; a root mean square), within our bar of 0.2 eV, r²SCAN's and DD-PBE0's 3%, and HISS's 6%. In crystalline In₂O₃ and ZnO, r²SCAN's search found no form that traps further electrons. That agrees with measured films of In₂O₃ and (Mg,Zn)O, in which F is a shallow donor, though most of their F gives no carrier. HSE06's gap of amorphous InGaZnO₄ is 21% under measured ones, and DD-PBE0's and HISS's are 8 to 9% over.", "cell": {"atoms": "In18 Ga36 Zn18 O99", "side_Å": 12.97, "film's_density_g/cm³": 5.66}, "site": "cell 4, site 90 (GaZn3), an O that was chosen at random, apart from its cell's others", "that_O_in_the_perfect_film": {"its_metals_(and_how_many_O_each_has)": "Zn at 1.93 Å (4 O), Zn at 1.94 Å (4 O), Zn at 2.01 Å (4 O), Ga at 2.02 Å (5 O)", "Bader_charge_e": -1.3, "electron's_potential_energy_over_the_mean_at_O_eV": 0.42, "atoms_within_3.5_Å_of_it_xyz": "O 0.00 0.00 0.00; Zn -0.78 1.72 -0.43; Zn 1.07 0.06 1.61; Zn 0.58 -1.44 -1.28; Ga -1.86 -0.76 0.22; O -1.13 -2.19 -0.82; O -2.24 0.92 1.10; O -1.46 1.20 -2.17; O 0.96 -1.81 2.25; O 0.29 1.44 2.67; O 1.39 -0.58 -2.78; O 2.95 -0.40 1.22; O 1.36 -2.94 -0.03; O -2.04 -1.91 1.68; O -3.31 -0.40 -0.96; In -0.44 -3.21 1.25"}, "cell's_gap_eV": {"r²SCAN": 1.41, "HSE06": 2.56, "DD-PBE0": 3.64, "HISS": 3.5, "HSE06, relaxed": 2.61}, "calculated_static_permittivity_in_the_correction": 12.2, "charges": [{"charge": "+1", "starting_structures": "22", "it_is": "a fluoride ion", "its_anions": [{"atom": "F", "its_metals_(and_how_many_O_each_has)": "Zn at 2.00 Å (3 O), Zn at 2.03 Å (3 O), Zn at 2.11 Å (3 O)", "Bader_charge_e": -0.79}], "from_the_chosen_site_Å": 0.66, "film's_change": {"furthest_move": "O by 0.74 Å", "move_over_0.5_Å": "1 O and 1 Ga", "bonds_broken": "1 Ga–O", "bonds_made": "2 Ga–O"}, "atoms_within_3.5_Å_xyz": "F 0.00 0.00 0.00; Zn -1.46 1.33 -0.31; Zn 0.68 -0.16 1.91; Zn -0.04 -1.75 -1.19; O 2.45 -0.70 1.41; O 0.79 -0.90 -2.67; O -1.74 -2.30 -0.52; O -2.70 0.46 1.14; O -1.99 0.88 -2.07; O -0.30 1.18 2.76; O 0.39 -2.05 2.33; O 0.79 -3.19 0.03; Ga -3.02 -1.33 0.45; O 1.29 3.13 -0.53", "its_own_atoms'_wavenumbers_cm⁻¹": [363, 314, 178], "formation_energy_eV": {"r²SCAN": -1.42, "HSE06": -1.21, "DD-PBE0": -0.78, "HISS": -0.82, "HSE06, relaxed": -1.16}, "of_which_the_images'_correction_in_r²SCAN_eV": 0.12, "to_add_for_a_free_energy_eV": {"against": "1 bar of F₂ and 0.2 bar of O₂", "100 °C": -0.07}}, {"charge": "−1", "starting_structures": "43, of which 29 shared their charge with a band, or had no bond to hold it", "it_is": "a fluoride ion, with two electrons trapped near it", "its_anions": [{"atom": "F", "its_metals_(and_how_many_O_each_has)": "Zn at 2.03 Å (4 O), Zn at 2.07 Å (3 O), Zn at 2.14 Å (3 O)", "Bader_charge_e": -0.8}], "trapped_electrons": {"of_the_highest_filled_level": "In with 4 O has 28% (and gains 0.85 e), Zn with 3 O has 14% (and gains 0.19 e)", "closest_of_those_metals": "In–Zn at 2.74 Å, against 3.37 in the perfect film"}, "from_the_chosen_site_Å": 0.85, "film's_change": {"furthest_move": "O by 1.88 Å", "move_over_0.5_Å": "5 O, 1 Ga, 1 In and 1 Zn", "bonds_broken": "1 In–O and 1 Ga–O", "bonds_made": "2 Ga–O"}, "atoms_within_3.5_Å_xyz": "F 0.00 0.00 0.00; Zn -1.17 1.61 -0.41; Zn -0.12 -1.67 -1.22; Zn 0.43 0.08 2.10; O -2.54 0.64 0.96; O 2.23 -0.68 1.67; O 0.83 2.09 1.80; O 0.58 -0.87 -2.78; O -1.87 -2.22 -0.70; O -2.06 0.91 -1.98; O 0.10 -1.94 2.30; Ga -2.91 -1.01 0.25; O 0.73 2.98 -0.77; O 0.52 -3.15 0.04; Ga 1.85 -2.46 1.32; Ga 2.04 2.75 0.56", "its_own_atoms'_wavenumbers_cm⁻¹": [328, 301, 184], "trapped_electrons'_Kohn–Sham_level_from_the_conduction_edge_eV": {"r²SCAN": -0.41, "HSE06": -0.98, "DD-PBE0": -1.89, "HISS": -1.42, "HSE06, relaxed": -1.1}, "formation_energy_eV": {"r²SCAN": 0.38, "HSE06": 0.27, "DD-PBE0": -0.11, "HISS": 0.28, "HSE06, relaxed": 0.24}, "of_which_the_images'_correction_in_r²SCAN_eV": 0.05, "to_add_for_a_free_energy_eV": {"against": "1 bar of F₂ and 0.2 bar of O₂"}}], "between_the_charges'_forms_in_r²SCAN_Å": {"+1 and −1": 0.2}, "levels_from_the_conduction_edge_eV": {"(+1/−1)": {"r²SCAN": 0.9, "HSE06": 0.74, "DD-PBE0": 0.33, "HISS": 0.55, "HSE06, relaxed": 0.7}}, "stablest_of_these_charges_at_the_conduction_edge,_before_any_hop": {"r²SCAN": "+1", "HSE06": "+1", "DD-PBE0": "+1", "HISS": "+1", "HSE06, relaxed": "+1"}, "those_methods_agree_on_it": true, "formation_energy_of_this_site's_bare_vacancy,_before_any_settling_elsewhere,_by_charge_eV": {"+2": {"r²SCAN": 2.89, "HSE06": 3.2, "DD-PBE0": 4.16, "HISS": 4.3, "HSE06, relaxed": 3.3}, "0": {"r²SCAN": 3.58, "HSE06": 3.46, "DD-PBE0": 3.57, "HISS": 4.02, "HSE06, relaxed": 3.45}}, "energy_of_filling_it_from_½F₂,_with_electrons_at_the_conduction_edge_eV": {"from charge 0 to +1": {"r²SCAN": -4.99, "HSE06": -4.67, "DD-PBE0": -4.35, "HISS": -4.84, "HSE06, relaxed": -4.62}, "from charge +2 to +1": {"r²SCAN": -4.31, "HSE06": -4.42, "DD-PBE0": -4.94, "HISS": -5.12, "HSE06, relaxed": -4.47}}, "if_it_parts_into_that_vacancy_and_a_distant_ion": {"added_ions_compared_in_this_cell": 2, "formation_energy_of_the_lowest_at_−1_eV": {"r²SCAN": -3.23, "HSE06": -3.24, "DD-PBE0": -3.75, "HISS": -3.91, "HSE06, relaxed": -3.28}, "its_sum_with_the_neutral_vacancy's_eV": {"r²SCAN": 0.35, "HSE06": 0.22, "DD-PBE0": -0.18, "HISS": 0.11, "HSE06, relaxed": 0.17}, "that_sum_over_the_searched_form_at_−1_eV": {"r²SCAN": -0.03, "HSE06": -0.06, "DD-PBE0": -0.07, "HISS": -0.18, "HSE06, relaxed": -0.07}, "level_(+1/−1)_with_that_sum,_from_the_conduction_edge_eV": {"r²SCAN": 0.88, "HSE06": 0.72, "DD-PBE0": 0.3, "HISS": 0.46, "HSE06, relaxed": 0.67}}, "notes": ["At charge +1, this is the form into which it settled while its hops were searched, 0.04 eV under the first search's lowest in r²SCAN. ", "At charge −1, in r²SCAN, the highest filled level lies within 0.55 eV of the conduction edge, so in a larger cell the band may take its electrons.", "In r²SCAN, HSE06, DD-PBE0, HISS and relaxed HSE06 it's a shallow donor here, unless the ion can leave its site behind, and this form at −1 is at most metastable."], "note_on_the_runs": "A run of rough relaxations has up to four, with the time of all and the steps of the longest.", "run_times": ["rough r²SCAN relaxations of a search, in our DFT code, 29 runs (171 atoms): 118 to 3,052 s each on 4 vCPUs (AMD EPYC, Intel Xeon).", "relaxations with a learned potential, and not DFT (171 atoms): 4 s on one shared H100.", "r²SCAN relaxation and single point, in our DFT code, 3 runs (171 atoms): 246 to 365 s each on 8 vCPUs (AMD EPYC, Intel Xeon).", "single points in HSE06, DD-PBE0, HISS, with the search for lower states, in our DFT code, 3 runs (171 atoms): 699 to 909 s each on 16 vCPUs (AMD EPYC).", "HSE06 relaxation and single point, in our DFT code, 3 runs (171 atoms): 472 to 1,102 s each on 16 vCPUs (AMD EPYC, Intel Xeon).", "r²SCAN force constants by finite differences, in our DFT code, 4 runs (171 atoms): 190 to 480 s each on 8 vCPUs (AMD EPYC, Intel Xeon).", "the molecule F₂ in each method, with its modes, in our DFT code (2 atoms): 127 s on 8 vCPUs (AMD EPYC).", "the molecule O₂ in each method, in our DFT code (2 atoms): 88 s on one H200.", "rough r²SCAN relaxations of a search, in our DFT code (171 atoms): 12 s on one H200.", "r²SCAN relaxation and single point, in our DFT code (171 atoms): 13 s on one H200.", "single points in HSE06, DD-PBE0, HISS, with the search for lower states, in our DFT code (171 atoms): 73 s on one H200.", "HSE06 relaxation and single point, in our DFT code (171 atoms): 22 s on one H200.", "single points in r²SCAN, HSE06, DD-PBE0, HISS, with the search for lower states, in our DFT code (171 atoms): 143 s on one H200.", "single points in HSE06, with the search for lower states, in our DFT code (171 atoms): 35 s on one H200."]}